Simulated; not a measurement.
{"formula": "C20H10F4I2N4", "space_group": "P-1", "property": "Bader charges", "method": {"name": "r²SCAN+rVV10, with Bader's analysis of the density", "program": "our DFT code", "known_error": "In our tests on over 100 crystals, our DFT code's and VASP's mean charges of an element differed by 0.01 e in the median, and by about 0.3 e at most, in perchlorates, where our DFT code's match a calculation with all the electrons."}, "notes": ["Sites are numbered by element in the order of the structure's list, and are given only where an element's atoms differ by 0.05 e or more.", "A Bader charge is not an oxidation state: in a salt it's usually smaller, and in an alloy it also counts how the atoms share the space.", "Our own script averages the atoms' charges, and gives any maximum of the density on a bond between two like atoms of a non-metal or metalloid to those atoms.", "The values leave out spin–orbit coupling.", "The remaining notes are on the crystal's structure and ground state.", "In a crystal of molecules, the gap in r²SCAN+rVV10 was typically 35 to 45% narrower than by G₀W₀ in our tests."], "values": {"mean_charges_e": {"C": 0.33, "H": 0.08, "N": -1.28, "I": 0.27, "F": -0.68}, "charges_of_unlike_sites_e": {"C1": -0.03, "C2": 0.58, "C3": 0.62, "C4": -0.16, "C5": 0.57, "C6": 0.62, "C7": -0.02, "C8": 0.57, "C9": 0.61, "C10": -0.03, "C11": -0.04, "C12": 0.57, "C13": 0.56, "C14": -0.16, "C15": 0.65, "C16": 0.57, "C17": -0.04, "C18": -0.03, "C19": 0.59, "C20": 0.56, "H1": 0.08, "H2": 0.07, "H3": 0.1, "H4": 0.07, "H5": 0.1, "H6": 0.09, "H7": 0.07, "H8": 0.07, "H9": 0.05, "H10": 0.06}, "mean_basin_volumes_Å3": {"C": 9.6, "H": 6.6, "N": 15.5, "I": 42.7, "F": 14.9}}, "structure": {"cell": {"a": 6.329, "b": 10.488, "c": 14.798, "alpha": 75.51, "beta": 85.7, "gamma": 80.84}, "sites": [["C", "2i", 0.0023, 0.0769, 0.0862], ["C", "2i", 0.0411, 0.5126, 0.3531], ["C", "2i", 0.0451, 0.8529, 0.4323], ["C", "2i", 0.0522, 0.9196, 0.6541], ["C", "2i", 0.0874, 0.8147, 0.1757], ["C", "2i", 0.1038, 0.0329, 0.5903], ["C", "2i", 0.1251, 0.1233, 0.8288], ["C", "2i", 0.1353, 0.6739, 0.2279], ["C", "2i", 0.1546, 0.0762, 0.3071], ["C", "2i", 0.1672, 0.9899, 0.8744], ["C", "2i", 0.1916, 0.3908, 0.9475], ["C", "2i", 0.2085, 0.0063, 0.0945], ["C", "2i", 0.2251, 0.4278, 0.3382], ["C", "2i", 0.2515, 0.8491, 0.393], ["C", "2i", 0.3045, 0.9627, 0.33], ["C", "2i", 0.3138, 0.5844, 0.2083], ["C", "2i", 0.2879, 0.3508, 0.0334], ["C", "2i", 0.3221, 0.4115, 0.8672], ["C", "2i", 0.4567, 0.6122, 0.124], ["C", "2i", 0.4897, 0.6695, 0.965], ["H", "2i", 0.0252, 0.8197, 0.9519], ["H", "2i", 0.0727, 0.5186, 0.59], ["H", "2i", 0.0184, 0.4045, 0.9438], ["H", "2i", 0.1933, 0.3356, 0.0982], ["H", "2i", 0.2528, 0.1791, 0.7974], ["H", "2i", 0.2651, 0.3298, 0.3841], ["H", "2i", 0.256, 0.4431, 0.7984], ["H", "2i", 0.3304, 0.9391, 0.8793], ["H", "2i", 0.3446, 0.0558, 0.064], ["H", "2i", 0.4102, 0.6991, 0.8988], ["N", "2i", 0.0008, 0.365, 0.7003], ["N", "2i", 0.2529, 0.8782, 0.1383], ["N", "2i", 0.3622, 0.6529, 0.0417], ["N", "2i", 0.359, 0.4637, 0.2659], ["I", "2i", 0.2803, 0.7512, 0.6958], ["I", "2i", 0.4745, 0.6787, 0.4261], ["F", "2i", 0.0135, 0.2536, 0.5063], ["F", "2i", 0.2139, 0.1822, 0.2453], ["F", "2i", 0.2974, 0.0341, 0.5477], ["F", "2i", 0.4991, 0.9641, 0.2893]], "relaxed_in": "r²SCAN+rVV10", "starting_structure": "a measured one from the Crystallography Open Database"}, "ground_state": {"method": "r²SCAN+rVV10", "program": "our DFT code", "energy_above_hull_meV_per_atom": 371, "magnetic_order": "none"}, "run_times": {"this_property": ["Our DFT code, r²SCAN+rVV10 single point with Bader charges (80 atoms, 48 k-points): 42 s on 16 vCPUs (AMD EPYC)."]}}